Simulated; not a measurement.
{"formula": "BiScGeO5", "space_group": "C2/c", "property": "electronic permittivity and Born charges", "method": {"name": "HSE06 perturbation theory, with the ions held, on the structure from r²SCAN", "program": "dft", "known_error": "In our tests of HSE06 on 19 crystals without moments, the electronic permittivity was typically 2% from the measured one, and at worst 35% too low."}, "notes": ["The indices and the reflectance, at normal incidence, hold well below the gap and above the vibrations, and the polarisability is by Clausius and Mossotti's relation. A single permittivity is a mean over directions, and the single index and the reflectance follow from the mean electronic permittivity. The principal indices are listed lowest first, and the birefringence is their spread.", "Tensors have x along a and y in the plane of a and b, and a Born tensor is that of the atom at its site's listed position, with a row for each direction of the field. An element's sites are numbered in the structure's order.", "The values leave out spin–orbit coupling.", "The remaining notes are on the crystal's structure and ground state.", "With spin–orbit coupling a gap in r²SCAN is usually too narrow, so it needn't be nearer the real one than the gap without."], "caution": "Some of these results are doubtful; see the notes after them.", "structure": {"cell": {"a": 6.782, "b": 9.341, "c": 7.259, "beta": 112.68}, "sites": [["Bi", "4e", 0, 0.3145, 0.25], ["Sc", "4a", 0, 0, 0], ["Ge", "4e", 0, 0.6749, 0.25], ["O", "4e", 0, 0.0904, 0.25], ["O", "8f", 0.1152, 0.2146, 0.6173], ["O", "8f", 0.1839, 0.4321, 0.9323]], "relaxed_in": "r²SCAN", "starting_structure": "a calculated one from the Alexandria database"}, "values": {"electronic_permittivity": 4.35, "refractive_index": 2.09, "principal_refractive_indices": [2.053, 2.102, 2.102], "birefringence": 0.05, "reflectance_below_the_gap": 0.124, "electronic_polarisability_Å3_per_formula_unit": 13.4, "electronic_permittivity_tensor": [[4.26, 0, 0.08], [0, 4.42, 0], [0.08, 0, 4.37]], "born_charges_e": [{"site": "Bi", "mean": 4.62, "tensor": [[4.39, 0, 0.84], [0, 5.06, 0], [0.8, 0, 4.41]]}, {"site": "Sc", "mean": 4.11, "tensor": [[4.19, -0.22, -0.09], [-0.41, 4.16, 1.1], [0.14, 0.73, 3.97]]}, {"site": "Ge", "mean": 3.47, "tensor": [[3.54, 0, -0.48], [0, 3.57, 0], [-0.45, 0, 3.3]]}, {"site": "O1", "mean": -2.68, "tensor": [[-1.5, 0, 0.63], [0, -3.59, 0], [0.67, 0, -2.96]]}, {"site": "O2", "mean": -2.47, "tensor": [[-2.78, 0.47, -0.05], [0.31, -2.21, -0.32], [-0.09, -0.07, -2.43]]}, {"site": "O3", "mean": -2.28, "tensor": [[-2.54, -0.4, -0.4], [-0.38, -2.38, 0.01], [-0.49, -0.03, -1.93]]}]}, "ground_state": {"method": "r²SCAN", "program": "dft", "energy_above_hull_meV_per_atom": 45, "magnetic_order": "none"}, "notes_on_the_results": {"notes": ["The structure's stability wasn't tested in HSE06. In r²SCAN a vibration at Γ is imaginary, at 78i cm⁻¹.", "The remaining notes are on the crystal's structure and ground state.", "Without spin–orbit coupling, a wide gap in r²SCAN of an oxide of Bi is typically within about 10% of the measured edge of absorption."]}, "run_times": {"this_property": ["HSE06 single point (16 atoms, 16 k-points): 9 s on 16 vCPUs (Intel Xeon).", "HSE06 DFPT permittivity and Born charges with their ground state (16 atoms, 16 k-points, further k-points of its own for the field's response): 2.3 min on 16 vCPUs (Intel Xeon).", "Together these used 39 vCPU-minutes."]}}